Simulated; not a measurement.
{"formula": "H3B3O6", "space_group": "Pnma", "property": "phonon spectrum", "method": {"name": "harmonic phonons by finite displacements in r²SCAN+rVV10", "program": "Our DFT code for the forces and phonopy 4.13 for the interpolation, with our own scripts for the force constants and sums", "known_error": "In our tests of r²SCAN, 11 of 136 crystals with a measured structure had an imaginary mode, and in 7 crystals whose lowest mode was at 20i to 73i cm⁻¹, VASP's lay within 9 cm⁻¹ of it."}, "notes": ["The LO–TO splitting is from Born charges and ε∞ found by perturbation theory in our DFT code with r²SCAN.", "The optical frequencies at Γ are without the shift of the longitudinal modes.", "The zone's boundary is listed only where a wave doubles the cell.", "The low modes, which move whole molecules or free atoms against one another, weren't tested against measurement.", "A negative frequency is an imaginary one.", "Wavevectors q are in the reciprocal axes of the conventional cell.", "The remaining notes are on the crystal's structure and ground state.", "A real form can lie above another if it is made at high pressure or temperature. DFT can also misrank two forms, as r²SCAN puts rutile above anatase, and hcp Co above bcc.", "In a crystal of molecules, the gap in r²SCAN+rVV10 was typically 35 to 45% narrower than by G₀W₀ in our tests."], "caution": "Some of these results are doubtful; see the notes after them.", "values": {"has_imaginary_modes": null, "highest_frequency_cm-1": 3501, "optical_frequencies_at_gamma_cm-1": [-13, 27, 48, 50, 55, 60, 69, 83, 87, 121, 126, 133, 137, 140, 148, 148, 150, 153, 159, 163, 169, 170, 171, 173, 176, 184, 186, 186, 188, 200, 212, 216, 222, 368, 368, 375, 375, 423, 429, 436, 438, 458, 462, 465, 471, 476, 476, 483, 485, 539, 539, 591, 594, 597, 598, 599, 603, 620, 620, 625, 629, 640, 646, 660, 664, 685, 685, 692, 700, 735, 742, 803, 803, 814, 814, 828, 830, 855, 862, 867, 867, 879, 881, 885, 885, 948, 949, 951, 952, 965, 967, 973, 974, 1121, 1126, 1126, 1129, 1169, 1172, 1194, 1202, 1235, 1235, 1256, 1256, 1274, 1285, 1322, 1334, 1355, 1364, 1376, 1379, 1384, 1400, 1407, 1408, 1411, 1415, 1420, 1438, 1457, 1461, 1469, 1476, 1478, 1493, 1515, 1533, 3198, 3204, 3208, 3240, 3327, 3332, 3351, 3354, 3451, 3460, 3469, 3494], "highest_longitudinal_frequency_at_gamma_cm-1": 3501, "frequencies_at_zone_boundary_cm-1": {"q = (1/2, 0, 1/2)": [-12, -12, 44, 44, 64, 64, 73, 73, 80, 80, 88, 88, 109, 109, 131, 131, 141, 141, 142, 142, 149, 149, 157, 157, 178, 178, 178, 178, 183, 183, 188, 188, 212, 212, 213, 213, 377, 377, 380, 380, 419, 419, 423, 423, 460, 460, 463, 463, 474, 474, 475, 475, 573, 573, 576, 576, 602, 602, 608, 608, 621, 621, 630, 630, 640, 640, 659, 659, 692, 692, 692, 692, 739, 739, 809, 809, 809, 809, 830, 830, 856, 856, 869, 869, 882, 882, 884, 884, 949, 949, 952, 952, 967, 967, 968, 968, 1114, 1114, 1117, 1117, 1197, 1197, 1198, 1198, 1254, 1254, 1256, 1256, 1291, 1291, 1295, 1295, 1356, 1356, 1369, 1369, 1402, 1402, 1417, 1417, 1432, 1432, 1436, 1436, 1456, 1456, 1481, 1481, 1527, 1527, 1532, 1532, 3216, 3216, 3225, 3225, 3350, 3350, 3360, 3360, 3455, 3455, 3483, 3483], "q = (1/2, 0, 0)": [-11, -11, 35, 35, 66, 66, 68, 68, 78, 78, 84, 84, 125, 125, 127, 127, 134, 134, 137, 137, 144, 144, 163, 163, 169, 169, 183, 183, 192, 192, 198, 198, 205, 205, 218, 218, 365, 365, 368, 368, 432, 432, 437, 437, 463, 463, 467, 467, 474, 474, 476, 476, 570, 570, 574, 574, 596, 596, 601, 601, 621, 621, 626, 626, 642, 642, 663, 663, 688, 688, 694, 694, 739, 739, 809, 809, 809, 809, 830, 830, 858, 858, 867, 867, 881, 881, 884, 884, 953, 953, 955, 955, 964, 964, 966, 966, 1124, 1124, 1130, 1130, 1185, 1185, 1186, 1186, 1245, 1245, 1247, 1247, 1300, 1300, 1310, 1310, 1368, 1368, 1386, 1386, 1397, 1397, 1413, 1413, 1415, 1415, 1444, 1444, 1467, 1467, 1479, 1479, 1512, 1512, 1528, 1528, 3203, 3203, 3219, 3219, 3346, 3346, 3366, 3366, 3455, 3455, 3495, 3495], "q = (0, 0, 1/2)": [-8, -8, 38, 38, 55, 55, 68, 68, 74, 74, 93, 93, 97, 97, 103, 103, 128, 128, 140, 140, 147, 147, 167, 167, 168, 168, 176, 176, 195, 195, 201, 201, 218, 218, 252, 252, 351, 351, 380, 380, 397, 397, 445, 445, 468, 468, 469, 469, 476, 476, 477, 477, 565, 565, 578, 578, 595, 595, 606, 606, 620, 620, 631, 631, 640, 640, 659, 659, 686, 686, 697, 697, 738, 738, 803, 803, 814, 814, 830, 830, 856, 856, 869, 869, 880, 880, 885, 885, 950, 950, 958, 958, 960, 960, 970, 970, 1111, 1111, 1119, 1119, 1188, 1188, 1208, 1208, 1246, 1246, 1251, 1251, 1296, 1296, 1310, 1310, 1356, 1356, 1374, 1374, 1397, 1397, 1409, 1409, 1421, 1421, 1441, 1441, 1468, 1468, 1482, 1482, 1491, 1491, 1560, 1560, 3202, 3202, 3266, 3266, 3327, 3327, 3356, 3356, 3454, 3454, 3485, 3485], "q = (0, 1/2, 0)": [28, 28, 37, 37, 69, 69, 72, 72, 107, 107, 108, 108, 118, 118, 126, 126, 147, 147, 148, 148, 159, 159, 165, 165, 167, 167, 176, 176, 182, 182, 190, 190, 201, 201, 203, 203, 368, 368, 375, 375, 424, 424, 436, 436, 459, 459, 467, 467, 476, 476, 483, 483, 539, 539, 592, 592, 596, 596, 600, 600, 641, 641, 643, 643, 652, 652, 654, 654, 710, 710, 722, 722, 785, 785, 796, 796, 803, 803, 814, 814, 861, 861, 865, 865, 881, 881, 901, 901, 949, 949, 952, 952, 967, 967, 974, 974, 1124, 1124, 1128, 1128, 1171, 1171, 1198, 1198, 1235, 1235, 1257, 1257, 1280, 1280, 1329, 1329, 1366, 1366, 1379, 1379, 1404, 1404, 1408, 1408, 1421, 1421, 1431, 1431, 1443, 1443, 1453, 1453, 1477, 1477, 1503, 1503, 3201, 3201, 3220, 3220, 3337, 3337, 3340, 3340, 3459, 3459, 3473, 3473], "q = (0, 1/2, 1/2)": [58, 58, 64, 64, 71, 71, 71, 71, 87, 87, 110, 110, 112, 112, 118, 118, 125, 125, 131, 131, 145, 145, 163, 163, 168, 168, 182, 182, 192, 192, 196, 196, 197, 197, 253, 253, 352, 352, 379, 379, 397, 397, 444, 444, 468, 468, 469, 469, 474, 474, 476, 476, 565, 565, 577, 577, 594, 594, 605, 605, 642, 642, 643, 643, 652, 652, 656, 656, 712, 712, 715, 715, 787, 787, 788, 788, 803, 803, 814, 814, 862, 862, 864, 864, 882, 882, 889, 889, 951, 951, 959, 959, 960, 960, 970, 970, 1111, 1111, 1119, 1119, 1188, 1188, 1208, 1208, 1248, 1248, 1250, 1250, 1302, 1302, 1304, 1304, 1364, 1364, 1372, 1372, 1406, 1406, 1408, 1408, 1424, 1424, 1443, 1443, 1445, 1445, 1472, 1472, 1483, 1483, 1498, 1498, 3202, 3202, 3240, 3240, 3331, 3331, 3346, 3346, 3460, 3460, 3471, 3471], "q = (1/2, 1/2, 1/2)": [66, 66, 66, 66, 73, 73, 73, 73, 110, 110, 110, 110, 118, 118, 118, 118, 136, 136, 136, 136, 159, 159, 159, 159, 171, 171, 171, 171, 193, 193, 193, 193, 198, 198, 198, 198, 378, 378, 378, 378, 420, 420, 420, 420, 461, 461, 461, 461, 474, 474, 474, 474, 574, 574, 574, 574, 602, 602, 602, 602, 643, 643, 643, 643, 654, 654, 654, 654, 712, 712, 712, 712, 787, 787, 787, 787, 809, 809, 809, 809, 863, 863, 863, 863, 885, 885, 885, 885, 952, 952, 952, 952, 967, 967, 967, 967, 1116, 1116, 1116, 1116, 1198, 1198, 1198, 1198, 1257, 1257, 1257, 1257, 1294, 1294, 1294, 1294, 1363, 1363, 1363, 1363, 1414, 1414, 1414, 1414, 1438, 1438, 1438, 1438, 1458, 1458, 1458, 1458, 1490, 1490, 1490, 1490, 3216, 3216, 3216, 3216, 3346, 3346, 3346, 3346, 3465, 3465, 3465, 3465], "q = (1/2, 1/2, 0)": [66, 66, 66, 66, 71, 71, 71, 71, 109, 109, 109, 109, 122, 122, 122, 122, 128, 128, 128, 128, 156, 156, 156, 156, 182, 182, 182, 182, 188, 188, 188, 188, 202, 202, 202, 202, 366, 366, 366, 366, 432, 432, 432, 432, 465, 465, 465, 465, 474, 474, 474, 474, 571, 571, 571, 571, 598, 598, 598, 598, 643, 643, 643, 643, 653, 653, 653, 653, 715, 715, 715, 715, 789, 789, 789, 789, 809, 809, 809, 809, 863, 863, 863, 863, 887, 887, 887, 887, 955, 955, 955, 955, 965, 965, 965, 965, 1127, 1127, 1127, 1127, 1185, 1185, 1185, 1185, 1246, 1246, 1246, 1246, 1305, 1305, 1305, 1305, 1383, 1383, 1383, 1383, 1404, 1404, 1404, 1404, 1430, 1430, 1430, 1430, 1448, 1448, 1448, 1448, 1489, 1489, 1489, 1489, 3209, 3209, 3209, 3209, 3345, 3345, 3345, 3345, 3465, 3465, 3465, 3465]}, "dispersion_cm-1": {"(ζ, 0, 0)": {"ζ = 0": [-13, 0, 0, 0, 27, 48, 50, 55, 60, 69, 83, 87, 121, 126, 133, 137, 140, "…", 3378, 3451, 3460, 3494, 3496], "ζ = 1/4*": [-14, 7, 27, 33, 44, 52, 58, 63, 69, 72, 83, 86, 124, 127, 128, "…", 3374, 3452, 3458, 3494, 3496], "ζ = 7/24*": [-14, 6, 27, 39, 43, 60, 61, 64, 69, 76, 83, 85, 124, 125, 127, "…", 3373, 3452, 3458, 3494, 3495], "ζ = 1/2": [-11, -11, 35, 35, 66, 66, 68, 68, 78, 78, 84, 84, 125, 125, 127, 127, 134, 134, 137, 137, 144, 144, 163, 163, 169, 169, 183, 183, 192, 192, "…", 3219, 3219, 3346, 3346, 3366, 3366, 3455, 3455, 3495, 3495]}, "(0, ζ, 0)": {"ζ = 0": [-13, 0, 0, 0, 40, 48, 50, 55, 60, 69, 83, 87, 121, 127, 133, 137, 140, "…", 3354, 3451, 3460, 3469, 3494], "ζ = 1/4*": [13, 19, 34, 45, 50, 58, 66, 67, 77, 80, 84, 98, 125, 130, 134, "…", 3348, 3453, 3463, 3466, 3487], "ζ = 1/2": [28, 28, 37, 37, 69, 69, 72, 72, 107, 107, 108, 108, 118, 118, 126, 126, 147, 147, 148, 148, 159, 159, 165, 165, 167, 167, 176, 176, 182, 182, "…", 3220, 3220, 3337, 3337, 3340, 3340, 3459, 3459, 3473, 3473]}, "(0, 0, ζ)": {"ζ = 0": [-13, 0, 0, 0, 27, 48, 50, 55, 60, 69, 83, 87, 121, 126, 133, 137, 140, "…", 3354, 3451, 3460, 3469, 3501], "ζ = 1/4*": [-10, 4, 29, 35, 49, 55, 56, 62, 77, 79, 85, 87, 105, 108, 112, "…", 3356, 3452, 3457, 3475, 3496], "ζ = 1/2": [-8, -8, 38, 38, 55, 55, 68, 68, 74, 74, 93, 93, 97, 97, 103, 103, 128, 128, 140, 140, 147, 147, 167, 167, 168, 168, 176, 176, 195, 195, "…", 3266, 3266, 3327, 3327, 3356, 3356, 3454, 3454, 3485, 3485]}}, "density_of_states": {"bin_width_cm-1": 200, "percent_of_modes": [22, 6, 12, 11, 15, 5, 9, 11, 0, 0, 0, 0, 0, 0, 0, 0, 5, 3], "percent_imaginary": 0.1}, "mean_frequency_cm-1": null, "zero_point_energy_meV_per_atom": null, "vibrational_entropy_J_per_K_mol_atoms": null, "isochoric_heat_capacity_J_per_K_mol_atoms": null}, "structure": {"cell": {"a": 9.691, "b": 5.829, "c": 7.912}, "sites": [["H", "4c", 0.0403, 0.25, 0.2003], ["H", "4c", 0.2049, 0.25, -0.0155], ["H", "4c", 0.4675, 0.25, 0.0265], ["B", "4c", 0.1729, 0.25, 0.4985], ["B", "4c", 0.2934, 0.25, 0.7602], ["B", "4c", 0.4181, 0.25, 0.502], ["O", "4c", 0.0432, 0.25, 0.0752], ["O", "4c", 0.0535, 0.25, 0.4083], ["O", "4c", 0.1715, 0.25, 0.6718], ["O", "4c", 0.2964, 0.25, 0.4108], ["O", "4c", 0.2973, 0.25, 0.9323], ["O", "4c", 0.4159, 0.25, 0.6751]], "relaxed_in": "r²SCAN+rVV10", "starting_structure": "a measured one from the Crystallography Open Database"}, "ground_state": {"method": "r²SCAN+rVV10", "program": "our DFT code", "energy_above_hull_meV_per_atom": 18, "magnetic_order": "none"}, "notes_on_the_results": {"notes": ["The force constants are from frozen waves at 8 distinct wavevectors, on a superlattice that is at least 11 Å across. One more wave was calculated, where the interpolation was imaginary. One further wave was calculated apart, and the interpolation doesn't use it.", "It isn't settled whether any mode is imaginary. The lowest calculated mode is 14i cm⁻¹ at q = (1/3, 0, 0). That mode's stiffness is within the calculation's noise of zero. It has 84% of its kinetic energy on O and 15% on B, and moves the atoms mostly along b. O moves furthest.", "The sums over the modes don't count as values, since they need every mode to be real, which is in doubt. With every imaginary mode, which is 0.1% of all, taken as a real one of the same size, the sums over the zone give a mean frequency of 928 cm⁻¹, a zero-point energy of 172.7 meV per atom, and at 298 K an entropy of 12.2 and a heat capacity of 11.2 J/(K·mol of atoms). The lowest gap in the spectrum runs from 253 to 351 cm⁻¹.", "The dispersion's lines are in the reciprocal axes of the conventional cell, and run from Γ up to the wave that doubles the primitive cell. A point with * is interpolated, which is least sure for the lowest branches, and can make a real mode imaginary. At ζ = 0 the longitudinal modes have their shift for that direction. Here the interpolation may well make the lowest modes too soft. Only the lowest and the highest modes are listed, and … stands for the rest.", "The remaining notes are on the crystal's structure and ground state.", "Its volume ends 8% smaller and its cell's b ends 7% shorter than in the measured structure from which it began. The calculation leaves out thermal and zero-point expansion.", "The crystal lies 18 meV per atom above another structure of this formula, a measured one (COD 9016135) in space group P2_1/c, whose strongest bonds, judged by their lengths, form chains."]}, "run_times": {"this_property": ["Our DFT code, r²SCAN+rVV10 single point, 292 runs: from 8 s (48 atoms, 32 k-points) to 1.8 min (240 atoms, 8 k-points) on 16 vCPUs, summing to 2.5 h.", "Our DFT code, r²SCAN DFPT permittivity and Born charges with their ground state (48 atoms, 24 k-points, further k-points of its own for the field's response): 30 s on 16 vCPUs (Intel Xeon).", "phonopy, phonon spectrum and thermal properties from given force constants (48 atoms): 36 s on 4 vCPUs (Intel Xeon).", "phonopy, phonon density of states from given force constants (48 atoms): 4 s on 4 vCPUs (Intel Xeon).", "phonopy, phonon dispersion from given force constants (48 atoms): 3 s on 4 vCPUs (Intel Xeon).", "Together these used 40 vCPU-hours."]}}